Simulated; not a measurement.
{"reaction": "[CuF₂(H₂O)₄] + F⁻ ⇌ [CuF₃(H₂O)₃]⁻ + H₂O", "what": "Binding of F⁻, to give Cu(II) with 3 × fluoride, at a net charge of −1", "ligand": {"name": "fluoride", "as_a_neutral_molecule": "HF", "SMILES_without_its_movable_protons,_and_with_its_donors_numbered": "[F-:1]"}, "about": "An equilibrium in water at 25 °C and infinite dilution, of the sort that decides what wet etches, cleans and polishes dissolve and keep in solution. A complex here has one central atom, and is given in its lowest form found, with whatever number of bound waters that has. Ions and ligands are crossed to fill series, so many of these species would really precipitate, polymerise or react further, or form too slowly to be seen, and none of that is considered.", "series": ["Binding of F⁻, to give M(II) with 3 × fluoride, at a net charge of −1", "Binding of L, with a charge of −1, to give Cu(II) with 3 × L, at a net charge of −1", "Binding of F⁻, to give Cu(II) with n × fluoride, at a net charge of +2 − n"], "method": {"solvent": "There are two models of the water, both inside a continuum. The fuller one gives each solute 12 explicit outer waters, beyond any that are bound to its centre. The other has no outer waters. The continuum has no hydrogen bonds, and hydrates small or highly charged ions too weakly, so without outer waters a reaction that neutralises charge is often too favourable by many powers of ten.", "structures": "The learned potential OrbMol-v2, with a cheap continuum and corrections from DFT, searched the number of bound waters, the donors, the protons' places, the shape and the conformation. The lowest forms were then relaxed in B3LYP-D4 by PySCF, in C-PCM water with SMD's radii, with def2-SVP on H to F, def2-TZVP on heavier atoms (less the main groups' f functions), and diffuse functions on N, chalcogens and halogens. They were ranked by their free energy in ωB97M-V, the main method, less 8 kJ/mol for each bound water, which is our estimate of its gain from outer waters. The lowest was given outer waters, as were any close second and any likely form with one or two more bound waters, which may last only among outer ones. The lowest of those was then taken, by that method and the potential's vibrations, or by DFT's own where those were in doubt. It's used in every method. The model with no outer waters uses the form from which that cluster was begun, which needn't be its own lowest. Except under its clusters, a species is described below as it is with no outer waters.", "outer_waters": "The learned potential searched about 250 arrangements of the outer waters on that form, and B3LYP-D4 relaxed the whole of the likeliest cluster in which the solute keeps its protons and ligands. Its vibrations are from one-sided differences of DFT's forces, less the potential's estimate of their anharmonic error. A solute X has the chemical potential of X(H₂O)₁₂, less that of (H₂O)₁₂ at a twelfth of the liquid's concentration. One minimum so stands for the liquid's many arrangements. Bound waters may come off as it relaxes, which leaves more than 12 outer ones, and those further ones are subtracted at water's own chemical potential. The solute's conformation isn't searched again among the waters, so it may keep an inner hydrogen bond that they would really open. A free ligand, or an ion with only water's ligands, usually has the mean of two or three independent searches. Any CCSD(T) value with outer waters is ωB97M-V's, plus what CCSD(T) changes in the reaction without them, in which each proton is for this counted as H₃O⁺ less H₂O. There is none if a species has another form among the waters.", "free_energies": "All methods share the terms for nuclear motion: a rigid rotor with B3LYP-D4's unscaled harmonic vibrations, from differences of its forces, with Grimme's free-rotor entropy for modes under about 100 cm⁻¹. Small imaginary wavenumbers, which waters' nearly free turns often give, count as real. The terms include the spin's multiplicity and the symmetry number, which for a complex and its clusters is that of its donors on the nearest ideal polyhedron, halved if it's chiral and its ligand isn't. A linear complex has the whole molecule's, if that is larger. Other forms, conformers and orbital degeneracy aren't counted. Solutes are at 1 mol/L, and water is the pure liquid.", "stand_ins": "So it searched again, with a closed-shell element standing in for the centre, for the forms and outer waters of [CuF₃(H₂O)]⁻. DFT relaxed both results with the real element, and the second was taken if it was clearly lower or a new form.", "energies": "Final energies are single points by PySCF, in the def2-TZVPD basis with density fitting, in SMD's continuum of water at 25 °C, with SMD18's radii for Br and I and at least 2 Å for each metal. Elements past Kr have def2's scalar-relativistic core potentials, and there is no other relativity, no spin–orbit coupling and no counterpoise correction. The second continuum is C-PCM, with 1.2 times the van der Waals radii (1.32 Å for H, and at least 2.4 Å for metals) and no surface tensions. The values in a vacuum are on the same structures. There most ions with two or more negative charges don't bind their last electrons, which only the basis holds in. Open shells are unrestricted. Several fillings of the centre's open shell were tried where its levels lie close.", "water": "With outer waters, a water molecule's chemical potential is the step from (H₂O)₁₂ to (H₂O)₁₃, by the means of about 16 searches of each. Without them, it's that of one molecule in the continuum, at 55.34 mol/L.", "properties": "Charges, spins and Wiberg's bond orders are of ωB97M-V's orbitals in SMD, in intrinsic atomic orbitals that are built on the free atoms' Hartree–Fock orbitals. The frontier levels are that calculation's too, where the lowest empty one is often a diffuse state, and the dipole is about the centre of mass.", "tests": "Of 464 species that were searched again with twice the starts, 13 came out over 14 kJ/mol lower with outer waters, which is 2.5 powers of ten in a constant, and 13 as much higher. The largest fall was 25 kJ/mol. Of 925 searches of outer waters on ions that had several, 1 ended over 25 kJ/mol above their middle one, or the lower of two. Such a stray is left out, but wouldn't be noticed in a complex with a ligand, which nearly always has only one. In 189 reactions with no outer waters, ωB97M-V/def2-QZVPPD was 2.9 kJ/mol from the main method on average (4.2% of their free energies' mean size). In 189 reactions with no outer waters, ωB97M-V by Psi4 was 0.9 kJ/mol from the main method on average (1.3% of their free energies' mean size).", "runs": "The runs below include those on rival forms, whose warnings needn't apply to the forms that are used."}, "doubts": ["Some of these results are doubtful; see the notes after them."], "results": [{"model": "with 12 outer waters", "equation": "[CuF₂(H₂O)₄] + F⁻ ⇌ [CuF₃(H₂O)₃]⁻ + H₂O", "known_error": "Against 553 binding constants that were measured, or follow from measured constants, ωB97M-V's values with 12 outer waters were 2.5 powers of ten off on average (50% of their mean size), with a mean error of +1.8. The other methods' average misses were: PBE0-D3(BJ) 3.3, r²SCAN-D4 2.9, CCSD(T) 2.5 (on 131). Between like-charged cases that differ only in the ion or the ligand, the 2741 changes were off by 67% of their measured mean size, and 92% of the 1754 of a power of ten or more had the right sign. Within one oxidation state, the 2708 changes were off by 67% of their measured mean size, and 92% of the 1736 of a power of ten or more had the right sign. The check of ωB97M-V, whose marks were 2 powers of ten, 50% and 85%, was missed. For the 270 with a ligand that we class, like this one, as binding by one donor, the mean error was +0.3, with a standard deviation of 1.9. For the 16 with this case's charges, the mean error was −0.1, with a standard deviation of 2.0. For the 59 with this ion, the mean error was +2.8, with a standard deviation of 2.0. For the 44 with this ligand, the mean error was +0.1, with a standard deviation of 1.5.", "scatter": "Independent searches of one solute's outer waters scatter by about 6 kJ/mol, which here is a standard deviation of about 1.5 in the value.", "log₁₀ K of binding": {"ωB97M-V": -1.0, "PBE0-D3(BJ)": -0.8, "r²SCAN-D4": -0.7}, "agreement": "The 3 methods agree in sign, and span 0.3, or 30% of ωB97M-V's value. They share the structures and the model of the water, whose errors aren't in that spread."}, {"model": "with no outer waters", "equation": "[CuF₂(H₂O)₄] + F⁻ ⇌ [CuF₃(H₂O)]⁻ + 3 H₂O", "known_error": "Against 553 binding constants that were measured, or follow from measured constants, ωB97M-V's values with no outer waters were 9.3 powers of ten off on average (185% of their mean size), with a mean error of +9.3. The other methods' average misses were: PBE0-D3(BJ) 10.0, r²SCAN-D4 10.1, LC-ωPBE-D3(BJ) 10.4, CCSD(T) 9.1 (on 188). Between like-charged cases that differ only in the ion or the ligand, the 2741 changes were off by 121% of their measured mean size, and 93% of the 1754 of a power of ten or more had the right sign. Within one oxidation state, the 2708 changes were off by 120% of their measured mean size, and 93% of the 1736 of a power of ten or more had the right sign. The check of ωB97M-V, whose marks were 2 powers of ten, 50% and 85%, was missed. For the 270 with a ligand that we class, like this one, as binding by one donor, the mean error was +6.9, with a standard deviation of 5.1. For the 16 with this case's charges, the mean error was +8.7, with a standard deviation of 4.2. For the 59 with this ion, the mean error was +9.6, with a standard deviation of 5.4. For the 44 with this ligand, the mean error was +14.4, with a standard deviation of 3.7.", "log₁₀ K of binding": {"ωB97M-V": 11.0, "PBE0-D3(BJ)": 12.3, "r²SCAN-D4": 12.1, "LC-ωPBE-D3(BJ)": 12.7}, "agreement": "The 4 methods agree in sign, and span 1.7, or 15% of ωB97M-V's value. They share the structures and the model of the water, whose errors aren't in that spread.", "in_another_continuum": {"ωB97M-V in C-PCM": 10.2}}], "free_energy's_parts_kJ_per_mol": {"ωB97M-V energy in a vacuum": -99.4, "ωB97M-V SMD solvation": 85.1, "B3LYP-D4 nuclear motion, with spin and symmetry": -48.6, "total with no outer waters": -62.9, "ωB97M-V change to the model with outer waters": 68.6, "total with 12 outer waters": 5.7}, "species": [{"species": "[CuF₂(H₂O)₄]", "spin": "doublet", "spins_tried": ["doublet"], "ωB97M-V_⟨S²⟩": 0.751, "coordination_number": 6, "shape": "octahedral", "opposite_each_other": ["F and F", "H₂O and H₂O", "H₂O and H₂O"], "bonds_to_the_centre": [{"donor": "F", "B3LYP-D4_lengths_Å": [1.877, 1.877], "ωB97M-V_bond_orders": [0.24, 0.23]}, {"donor": "H₂O", "B3LYP-D4_lengths_Å": [2.236, 2.243, 2.259, 2.261], "ωB97M-V_bond_orders": [0.1, 0.1, 0.09, 0.09]}], "ωB97M-V_charges_e": {"Cu": 1.49, "F, on average": -0.84, "H₂O, on average": 0.05}, "ωB97M-V_spin_on_the_centre": 0.81, "most_positive_proton": {"on": "O", "ωB97M-V_charge_e": 0.424, "B3LYP-D4_bond_length_Å": 0.971}, "ωB97M-V_levels_eV": {"highest filled": -10.465, "lowest empty": 0.035}, "ωB97M-V_dipole_D": 4.1, "ωB97M-V_SMD_solvation_energy_kJ_per_mol": -148.1, "B3LYP-D4_zero_point_energy_kJ_per_mol": 257.3, "symmetry_number": 8, "searched": {"relaxations by the learned potential": 264, "constitutions ranked by DFT": 16, "forms that DFT began to relax": 8}, "other_forms": [{"form": "[CuF₂(H₂O)₃]", "spin": "doublet", "shape": "square pyramidal", "donors": {"F": 2, "H₂O": 3}, "free_energy_above_it_with_no_outer_waters_kJ_per_mol": {"ωB97M-V": -4.4, "PBE0-D3(BJ)": -8.4, "r²SCAN-D4": -4.5, "LC-ωPBE-D3(BJ)": -11.9}}, {"form": "[CuF₂(H₂O)₂]", "spin": "doublet", "shape": "square planar", "donors": {"F": 2, "H₂O": 2}, "free_energy_above_it_with_no_outer_waters_kJ_per_mol": {"ωB97M-V": -1.0, "PBE0-D3(BJ)": -8.3, "r²SCAN-D4": -1.4, "LC-ωPBE-D3(BJ)": -13.9}}], "forms_compared_with_outer_waters": {"about": "Each is from its own search, and as DFT left it. Their free energies are by ωB97M-V and the learned potential's vibrations, and are unsure by about 10 kJ/mol. ", "forms": [{"form": "[CuF₂(H₂O)₄]", "spin": "doublet", "shape": "octahedral", "donors": {"F": 2, "H₂O": 4}, "free_energy_kJ_per_mol": 0}, {"form": "[CuF₂(H₂O)₃]", "spin": "doublet", "shape": "square pyramidal", "donors": {"F": 2, "H₂O": 3}, "free_energy_kJ_per_mol": 2}]}, "its_clusters_with_outer_waters": [{"hydrogen_bonds_given_to_the_outer_waters": 8, "hydrogen_bonds_taken_from_them": 8, "ωB97M-V_charge_on_them_e": 0.07, "B3LYP-D4_bonds_to_the_centre_Å": {"F": [1.947, 1.968], "H₂O": [2.011, 2.024, 2.462, 2.512]}, "ωB97M-V_chemical_potential_less_that_with_no_outer_waters_kJ_per_mol": -28.7}]}, {"species": "F⁻", "spin": "singlet", "ωB97M-V_most_negative_donor's_charge_e": -1.0, "ωB97M-V_levels_eV": {"highest filled": -10.196, "lowest empty": 3.901}, "ωB97M-V_dipole_D": 0.0, "ωB97M-V_SMD_solvation_energy_kJ_per_mol": -358.7, "B3LYP-D4_zero_point_energy_kJ_per_mol": 0.0, "symmetry_number": 1, "its_clusters_with_outer_waters": [{"hydrogen_bonds_given_to_the_outer_waters": 0, "hydrogen_bonds_taken_from_them": 5, "ωB97M-V_charge_on_them_e": -0.36, "ωB97M-V_chemical_potential_less_that_with_no_outer_waters_kJ_per_mol": -73.5}, {"hydrogen_bonds_given_to_the_outer_waters": 0, "hydrogen_bonds_taken_from_them": 4, "ωB97M-V_charge_on_them_e": -0.35, "ωB97M-V_chemical_potential_less_that_with_no_outer_waters_kJ_per_mol": -68.4}, {"hydrogen_bonds_given_to_the_outer_waters": 0, "hydrogen_bonds_taken_from_them": 4, "ωB97M-V_charge_on_them_e": -0.33, "ωB97M-V_chemical_potential_less_that_with_no_outer_waters_kJ_per_mol": -70.5}]}, {"species": "[CuF₃(H₂O)]⁻", "spin": "doublet", "spins_tried": ["doublet"], "ωB97M-V_⟨S²⟩": 0.752, "coordination_number": 4, "shape": "square planar", "opposite_each_other": ["F and F", "F and H₂O"], "bonds_to_the_centre": [{"donor": "F", "B3LYP-D4_lengths_Å": [1.889, 1.89, 1.892], "ωB97M-V_bond_orders": [0.23, 0.23, 0.24]}, {"donor": "H₂O", "B3LYP-D4_lengths_Å": [2.047], "ωB97M-V_bond_orders": [0.15]}], "ωB97M-V_charges_e": {"Cu": 1.48, "F, on average": -0.85, "H₂O": 0.08}, "ωB97M-V_spin_on_the_centre": 0.76, "most_positive_proton": {"on": "O", "ωB97M-V_charge_e": 0.434, "B3LYP-D4_bond_length_Å": 0.972}, "ωB97M-V_levels_eV": {"highest filled": -10.341, "lowest empty": 0.241}, "ωB97M-V_dipole_D": 9.52, "ωB97M-V_SMD_solvation_energy_kJ_per_mol": -329.3, "B3LYP-D4_zero_point_energy_kJ_per_mol": 76.4, "symmetry_number": 2, "searched": {"relaxations by the learned potential": 704, "constitutions ranked by DFT": 24, "forms that DFT began to relax": 25}, "other_forms": [{"form": "[CuF₃(H₂O)₂]⁻", "spin": "doublet", "shape": "square pyramidal", "donors": {"F": 3, "H₂O": 2}, "free_energy_above_it_with_no_outer_waters_kJ_per_mol": {"ωB97M-V": 2.9, "PBE0-D3(BJ)": 6.5, "r²SCAN-D4": 3.5, "LC-ωPBE-D3(BJ)": 8.2}}], "B3LYP-D4_harmonic_wavenumbers_cm⁻¹": "55 97 178 196 207 223 290 420 444 469 491 603 1548 3739 3821", "B3LYP-D4_atoms_Å": "Cu 0.000 0.000 0.000; F -1.293 1.251 -0.581; F 1.416 0.846 -0.926; F 1.122 -1.306 0.776; O -1.564 -1.004 0.859; H -2.297 -0.404 1.075; H -1.317 -1.449 1.687", "forms_compared_with_outer_waters": {"about": "Each is from its own search, and as DFT left it. Their free energies are by ωB97M-V and the learned potential's vibrations, and are unsure by about 10 kJ/mol. ", "forms": [{"form": "[CuF₃(H₂O)₃]⁻", "spin": "doublet", "shape": "octahedral", "donors": {"F": 3, "H₂O": 3}, "free_energy_kJ_per_mol": 0}, {"form": "[CuF₃(H₂O)₂]⁻", "spin": "doublet", "shape": "square pyramidal", "donors": {"F": 3, "H₂O": 2}, "free_energy_kJ_per_mol": 1}, {"form": "[CuF₃(H₂O)₂]⁻", "spin": "doublet", "shape": "trigonal bipyramidal", "donors": {"F": 3, "H₂O": 2}, "free_energy_kJ_per_mol": 1}]}, "its_clusters_with_outer_waters": [{"its_form_in_this_cluster": {"form": "[CuF₃(H₂O)₃]⁻", "spin": "doublet", "shape": "octahedral", "donors": {"F": 3, "H₂O": 3}}, "hydrogen_bonds_given_to_the_outer_waters": 5, "hydrogen_bonds_taken_from_them": 7, "ωB97M-V_charge_on_them_e": -0.14, "B3LYP-D4_bonds_to_the_centre_Å": {"F": [1.952, 1.953, 1.954], "H₂O": [2.015, 2.475, 2.575]}, "ωB97M-V_chemical_potential_less_that_with_no_outer_waters_kJ_per_mol": -58.0}], "the_first_cluster's_B3LYP-D4_atoms_Å": "Cu 0.000 0.000 0.000; F -0.934 1.696 -0.245; F 1.705 0.938 -0.180; F 0.884 -1.698 0.389; O -1.784 -0.903 0.248; H -2.534 -0.363 -0.120; H -1.853 -1.773 -0.229; O -2.505 0.723 -3.253; H -2.195 1.647 -3.110; H -1.700 0.194 -3.032; O 2.075 1.184 -2.810; H 2.004 1.207 -1.825; H 2.651 0.409 -2.980; O -1.326 3.111 -2.415; H -1.154 2.627 -1.567; H -1.922 3.836 -2.176; O -2.138 2.149 2.039; H -1.782 2.037 1.121; H -3.000 1.707 2.029; O -2.091 -3.252 -1.076; H -2.229 -3.062 -2.017; H -1.187 -3.647 -1.026; O -3.836 0.439 -0.896; H -3.436 0.531 -1.802; H -4.596 -0.150 -1.011; O 3.432 -1.320 -2.874; H 3.524 -1.294 -1.883; H 4.306 -1.561 -3.216; O 3.422 -1.082 -0.172; H 3.020 -0.182 -0.162; H 2.625 -1.600 0.077; O 0.525 -3.955 -0.804; H 0.894 -4.698 -0.305; H 0.706 -3.130 -0.273; O -0.157 -0.444 -2.430; H 0.189 -1.325 -2.714; H 0.546 0.183 -2.715; O 1.083 -2.779 -3.247; H 1.971 -2.363 -3.168; H 0.986 -3.326 -2.437; O 0.010 0.439 2.537; H -0.272 -0.409 2.913; H -0.800 0.998 2.546"}], "notes_on_the_results": {"doubts": ["[CuF₂(H₂O)₄]: In a cluster with outer waters: It has an imaginary wavenumber of 119i cm⁻¹, which was counted as real, so it may not be a minimum."]}, "run_times": ["a search by a learned potential (OrbMol-v2, with a cheap continuum), with single points by B3LYP-D4 in C-PCM water in PySCF, 3 runs (3 to 18 atoms): 18 to 165 s each on 8 vCPUs (AMD EPYC).", "relaxation of the likeliest forms by B3LYP-D4 in C-PCM water, in PySCF, 5 runs (10 to 15 atoms): 248 to 536 s each on 8 vCPUs (AMD EPYC, Intel Xeon).", "a search by a learned potential (OrbMol-v2, with a cheap continuum), with single points and forces by B3LYP-D4 in C-PCM water in PySCF, 2 runs (13 to 15 atoms): 122 to 148 s each on 8 vCPUs (Intel Xeon).", "relaxation of the likeliest forms by B3LYP-D4 in C-PCM water, in PySCF, 2 runs (3 to 9 atoms): 17 to 165 s each on 4 vCPUs (AMD EPYC).", "vibrations by B3LYP-D4 in C-PCM water, in PySCF, 4 runs (3 to 10 atoms): 5 to 227 s each on 4 vCPUs (AMD EPYC, Intel Xeon).", "def2-TZVPD single points in PySCF, in four functionals in SMD water, and in ωB97M-V also in C-PCM and a vacuum, 12 runs (1 to 15 atoms): 8 to 422 s each on 4 vCPUs (AMD EPYC, Intel Xeon).", "vibrations by B3LYP-D4 in C-PCM water, in PySCF, 2 runs (12 to 15 atoms): 104 to 231 s each on 16 vCPUs (Intel Xeon).", "a search of outer waters by a learned potential (OrbMol-v2, with a cheap continuum), 8 runs (37 to 51 atoms): 409 to 1,489 s each on 32 vCPUs (AMD EPYC, Intel Xeon).", "relaxation with outer waters by B3LYP-D4 in C-PCM water, in PySCF, 11 runs (37 to 51 atoms): 219 to 1,521 s each on 16 vCPUs (AMD EPYC, Intel Xeon).", "def2-TZVPD single points in PySCF, in three functionals in SMD water, 5 runs (43 to 51 atoms): 785 to 1,526 s each on 16 vCPUs (AMD EPYC, Intel Xeon).", "vibrations with outer waters by B3LYP-D4 in C-PCM water, in PySCF, 8 runs (37 to 51 atoms): 590 to 1,722 s each on 32 vCPUs (AMD EPYC).", "single point by B3LYP-D4 in C-PCM water, in PySCF (1 atoms): 10 s on 4 vCPUs (AMD EPYC).", "def2-TZVPD single points in PySCF, in three functionals in SMD water, 3 runs (37 atoms): 510 to 528 s each on 8 vCPUs (AMD EPYC).", "a search by a learned potential (OrbMol-v2, with a cheap continuum and a closed-shell stand-in for the centre), with single points by B3LYP-D4 in C-PCM water in PySCF (10 atoms): 100 s on 8 vCPUs (AMD EPYC).", "a search by a learned potential (OrbMol-v2, with a cheap continuum and a closed-shell stand-in for the centre), with single points and forces by B3LYP-D4 in C-PCM water in PySCF (13 atoms): 149 s on 8 vCPUs (Intel Xeon).", "a search for forms with more bound waters by a learned potential (OrbMol-v2, with a cheap continuum), with single points by B3LYP-D4 in C-PCM water in PySCF (13 atoms): 41 s on 8 vCPUs (Intel Xeon).", "a search of outer waters by a learned potential (OrbMol-v2, with a cheap continuum), with a closed-shell stand-in for the centre, 3 runs (43 to 49 atoms): 586 to 1,258 s each on 32 vCPUs (AMD EPYC, Intel Xeon)."]}